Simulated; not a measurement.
{"formula": "NbON", "space_group": "P1", "property": "electric field gradients and quadrupole couplings", "method": {"name": "r²SCAN", "program": "dft", "known_error": "In our tests on 74 crystals, 83 quadrupole couplings of various elements lay typically 10% from the measured ones, and within 25% four times in five, though small ones can be far off."}, "notes": ["The gradients are for atoms at rest. Vzz is the tensor's principal value of largest size. A coupling is the size of eQVzz/h, for the isotope's tabulated quadrupole moment Q (Stone, IAEA, INDC(NDS)-0833, 2021). A site's number counts its element's sites in the structure's order.", "The remaining notes are on the crystal's structure and ground state.", "The gap in r²SCAN is typically 20 to 30% too narrow, by our tests."], "caution": "Some of these results are doubtful; see the notes after them.", "structure": {"cell": {"a": 4.985, "b": 5.209, "c": 10.093, "alpha": 89.81, "beta": 89.99, "gamma": 80.16}, "sites": [["Nb", "1a", 0, 0, 0], ["Nb", "1a", 0.0003, 0.5061, 0.703], ["Nb", "1a", 0.4097, 0.4407, 0.952], ["Nb", "1a", 0.4122, 0.9421, 0.7508], ["Nb", "1a", 0.4166, 0.4317, 0.451], ["Nb", "1a", 0.423, 0.95, 0.2552], ["Nb", "1a", 0.9875, 0.0108, 0.5025], ["Nb", "1a", 0.9906, 0.4995, 0.1972], ["O", "1a", 0.1469, 0.7506, 0.3521], ["O", "1a", 0.6367, 0.574, 0.3148], ["O", "1a", 0.6433, 0.0717, 0.8874], ["O", "1a", 0.644, 0.5725, 0.8162], ["O", "1a", 0.7626, 0.3681, 0.0662], ["O", "1a", 0.7632, 0.3711, 0.5695], ["O", "1a", 0.7638, 0.8701, 0.1359], ["O", "1a", 0.7644, 0.8738, 0.6396], ["N", "1a", 0.1419, 0.2549, 0.3485], ["N", "1a", 0.1487, 0.2478, 0.8497], ["N", "1a", 0.1497, 0.7478, 0.8524], ["N", "1a", 0.2529, 0.6927, 0.098], ["N", "1a", 0.2565, 0.6999, 0.5944], ["N", "1a", 0.2585, 0.1962, 0.1034], ["N", "1a", 0.2581, 0.2001, 0.6057], ["N", "1a", 0.6458, 0.0719, 0.3871]], "relaxed_in": "r²SCAN", "starting_structure": "a calculated one from the Materials Project"}, "values": {"sites": {"Nb1": {"Vzz_1e21_V_per_m2": -5.38, "asymmetry": 0.68, "Vzz_axis": "at 62° to its shortest bond (to O)", "isotope": "93Nb", "quadrupole_coupling_size_MHz": 41.6, "highest_NQR_line_MHz": 6.67}, "Nb2": {"Vzz_1e21_V_per_m2": -4.76, "asymmetry": 0.89, "Vzz_axis": "at 62° to its shortest bond (to O)", "isotope": "93Nb", "quadrupole_coupling_size_MHz": 36.8, "highest_NQR_line_MHz": 5.71}, "Nb3": {"Vzz_1e21_V_per_m2": -4.61, "asymmetry": 0.86, "Vzz_axis": "at 53° to its shortest bond (to O)", "isotope": "93Nb", "quadrupole_coupling_size_MHz": 35.7, "highest_NQR_line_MHz": 5.57}, "Nb4": {"Vzz_1e21_V_per_m2": 5.14, "asymmetry": 0.99, "isotope": "93Nb", "quadrupole_coupling_size_MHz": 39.8, "highest_NQR_line_MHz": 6.07}, "Nb5": {"Vzz_1e21_V_per_m2": -6.48, "asymmetry": 0.31, "Vzz_axis": "towards a neighbouring N", "isotope": "93Nb", "quadrupole_coupling_size_MHz": 50.2, "highest_NQR_line_MHz": 8.3}, "Nb6": {"Vzz_1e21_V_per_m2": -6.99, "asymmetry": 0.69, "Vzz_axis": "at 31° to its shortest bond (to N)", "isotope": "93Nb", "quadrupole_coupling_size_MHz": 54.1, "highest_NQR_line_MHz": 8.65}, "Nb7": {"Vzz_1e21_V_per_m2": -11.8, "asymmetry": 0.15, "Vzz_axis": "at 79° to its shortest bond (to O)", "isotope": "93Nb", "quadrupole_coupling_size_MHz": 91.7, "highest_NQR_line_MHz": 15.3}, "Nb8": {"Vzz_1e21_V_per_m2": 7.39, "asymmetry": 0.5, "Vzz_axis": "at 27° to its shortest bond (to O)", "isotope": "93Nb", "quadrupole_coupling_size_MHz": 57.2, "highest_NQR_line_MHz": 9.33}, "O1": {"Vzz_1e21_V_per_m2": 1.85, "asymmetry": 0.79, "isotope": "17O", "quadrupole_coupling_size_MHz": 1.15, "highest_NQR_line_MHz": 0.314}, "O2": {"Vzz_1e21_V_per_m2": -2.78, "asymmetry": 0.8, "isotope": "17O", "quadrupole_coupling_size_MHz": 1.72, "highest_NQR_line_MHz": 0.47}, "O3": {"Vzz_1e21_V_per_m2": -2.94, "asymmetry": 0.93, "isotope": "17O", "quadrupole_coupling_size_MHz": 1.82, "highest_NQR_line_MHz": 0.487}, "O4": {"Vzz_1e21_V_per_m2": -2.74, "asymmetry": 1.0, "isotope": "17O", "quadrupole_coupling_size_MHz": 1.7, "highest_NQR_line_MHz": 0.449}, "O5": {"Vzz_1e21_V_per_m2": -3.08, "asymmetry": 0.9, "isotope": "17O", "quadrupole_coupling_size_MHz": 1.91, "highest_NQR_line_MHz": 0.513}, "O6": {"Vzz_1e21_V_per_m2": 2.95, "asymmetry": 0.96, "isotope": "17O", "quadrupole_coupling_size_MHz": 1.83, "highest_NQR_line_MHz": 0.486}, "O7": {"Vzz_1e21_V_per_m2": -3.15, "asymmetry": 0.6, "isotope": "17O", "quadrupole_coupling_size_MHz": 1.95, "highest_NQR_line_MHz": 0.55}, "O8": {"Vzz_1e21_V_per_m2": -2.57, "asymmetry": 0.92, "isotope": "17O", "quadrupole_coupling_size_MHz": 1.59, "highest_NQR_line_MHz": 0.426}, "N1": {"Vzz_1e21_V_per_m2": 1.44, "asymmetry": 0.65, "isotope": "14N", "quadrupole_coupling_size_MHz": 0.714, "highest_NQR_line_MHz": 0.651}, "N2": {"Vzz_1e21_V_per_m2": 1.13, "asymmetry": 0.38, "isotope": "14N", "quadrupole_coupling_size_MHz": 0.561, "highest_NQR_line_MHz": 0.474}, "N3": {"Vzz_1e21_V_per_m2": 1.16, "asymmetry": 0.28, "isotope": "14N", "quadrupole_coupling_size_MHz": 0.574, "highest_NQR_line_MHz": 0.471}, "N4": {"Vzz_1e21_V_per_m2": 1.4, "asymmetry": 0.52, "isotope": "14N", "quadrupole_coupling_size_MHz": 0.694, "highest_NQR_line_MHz": 0.61}, "N5": {"Vzz_1e21_V_per_m2": 1.49, "asymmetry": 0.27, "isotope": "14N", "quadrupole_coupling_size_MHz": 0.734, "highest_NQR_line_MHz": 0.6}, "N6": {"Vzz_1e21_V_per_m2": 1.02, "asymmetry": 0.65, "isotope": "14N", "quadrupole_coupling_size_MHz": 0.502, "highest_NQR_line_MHz": 0.458}, "N7": {"Vzz_1e21_V_per_m2": 1.17, "asymmetry": 0.68, "isotope": "14N", "quadrupole_coupling_size_MHz": 0.58, "highest_NQR_line_MHz": 0.533}, "N8": {"Vzz_1e21_V_per_m2": 1.75, "asymmetry": 0.71, "isotope": "14N", "quadrupole_coupling_size_MHz": 0.867, "highest_NQR_line_MHz": 0.804}}}, "ground_state": {"method": "r²SCAN", "program": "dft", "energy_above_hull_meV_per_atom": 25, "magnetic_order": "none"}, "notes_on_the_results": {"notes": ["By Löwdin's projections, Nb6's d orbitals hold 3.24 electrons, and dxy + dx²−y² − (dxz + dyz)/2 − dz² is −0.19, with z along the axis of Vzz; Nb7's d orbitals hold 3.18 electrons, and dxy + dx²−y² − (dxz + dyz)/2 − dz² is −0.18, with z along the axis of Vzz; Nb8's d orbitals hold 3.16 electrons, and dxy + dx²−y² − (dxz + dyz)/2 − dz² is +0.09, with z along the axis of Vzz. These counts move charge from anions to cations, so they compare only between sites with like neighbours, and to about 0.03 electron. A positive imbalance makes Vzz more positive, but uneven p orbitals, which aren't counted, often outweigh it.", "Where the asymmetry is near 1, Vzz's sign and axis say little.", "The remaining notes are on the crystal's structure and ground state.", "The crystal lies 25 meV per atom above another structure of this formula, a measured one (COD 1525453) in space group P2_1/c."]}, "run_times": {"this_property": ["r²SCAN single point with electric field gradients (24 atoms, 144 k-points): 22 s on 16 vCPUs (AMD EPYC).", "r²SCAN single point (24 atoms, 144 k-points): 32 s on 16 vCPUs (AMD EPYC).", "Together these used 14 vCPU-minutes."]}}